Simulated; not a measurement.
{"formula": "NaTlTcBr6", "space_group": "P-31c", "property": "refractive index and optical absorption", "method": {"name": "r²SCAN+rVV10 by independent particles, moved to HSE06's gap, without excitons, local fields, phonons or spin–orbit coupling", "program": "dft", "known_error": "We have no test on magnets, and in our tests on 54 other crystals with direct gaps over 1.2 eV, it missed the refractive index measured below the gap by 3% on average."}, "notes": ["Spin–orbit coupling, which is left out, may change the gap and this spectrum.", "The onsets share the error of HSE06's gap. In our one test on a magnet of a 4d or 5d metal HSE06's gap was about 2 eV wider than the measured one, and in 44 magnetic insulators of 3d metals it missed by 0.7 eV on average.", "The remaining notes are on the crystal's structure and ground state.", "Without a U, the gap in r²SCAN+rVV10 of a compound with moments on an open d shell can be several times too narrow.", "r²SCAN+rVV10 can choose the wrong magnetic order, or give one to a crystal that really has none."], "caution": "Some of these results are doubtful; see the notes after them.", "structure": {"cell": {"a": 7.195, "c": 12.987}, "sites": [["Na", "2c", "1/3", "2/3", 0.25], ["Tl", "2b", 0, 0, 0], ["Tc", "2d", "2/3", "1/3", 0.25], ["Br", "12i", 0.041, 0.391, 0.6363]], "relaxed_in": "r²SCAN+rVV10", "starting_structure": "a calculated one from the Alexandria database"}, "values": {"refractive_index_at_long_wavelengths": 2.18, "electronic_permittivity": 4.76, "refractive_index_at_589_nm": 2.54, "refractive_index_at_589_nm_by_polarisation": {"across c": 2.52, "along c": 2.58}, "birefringence_at_long_wavelengths": 0.029, "birefringence_at_589_nm": 0.076, "abbe_number": null, "onset_of_direct_absorption_at_1_per_μm_eV": 2.21, "onset_above_band_gap_eV": 0.25, "onset_of_direct_absorption_at_10_per_μm_eV": 2.4, "direct_absorption_at_589_nm_per_μm": 0.25, "efficiency_of_an_ideal_solar_cell_0.5_μm_thick_by_direct_absorption_percent": 17.1}, "ground_state": {"method": "r²SCAN+rVV10", "program": "dft", "energy_above_hull_meV_per_atom": 51, "magnetic_order": "antiferromagnetic"}, "notes_on_the_results": {"notes": ["Every transition is moved up by 0.64 eV, which makes the least direct gap 1.97 eV, as in HSE06. That is also its band gap.", "The transition across r²SCAN+rVV10's least direct gap is forbidden or nearly so: its Kane energy 2|p|²/m is under 0.01 eV. The first transition at that point whose mean Kane energy is 1 eV or more lies 0.79 eV higher.", "The polarisations' onsets lie close together: their spread, from where one reaches 1 per μm to where all do, is 0.04 eV.", "Up to 9 eV, the mean ε₂, smoothed by 0.1 eV, has peaks of 2.7 at 2.5 eV, 4.0 at 3.4 eV and 5.4 at 6.4 eV.", "Light of 589 nm lies above the direct gap, so the index there is the real part of a complex one, which we haven't tested and which can change fast with the wavelength. The mean index doesn't rise from 656 nm to 486, where it is 2.41 and 2.35, so it has no Abbe number.", "Sunlight (AM1.5G) offers 15.3 mA/cm² above the band gap of 1.97 eV, of which a film 500 nm thick on a mirror, with no reflection at its front, absorbs 11.2. With only the radiative loss of a perfect absorber with that gap, a film's efficiency would be 17.1%.", "In a magnet one shift for all transitions is crude, and those within an ion's own shell, which colour many such crystals, are missing. Its magnetic order, with its orbitals, has less symmetry than the given structure, and so adds to any difference between polarisations. Domains, or warmth, would average that part out. With Tl, spin–orbit coupling could lower the edge by anything from almost nothing to about 1.2 eV, and no value from this spectrum is corrected for that. If p, d or f levels of Tl form a band edge, spin–orbit coupling mixes them, which can brighten a weak or forbidden transition, though not one that parity forbids.", "The order of its spins splits polarisations that the given structure makes alike, so the spread of the onsets is unsure, and the birefringence may owe something to that order."]}, "run_times": {"this_property": ["HSE06 single point with band energies (36 atoms, 4 k-points, bands at 7 k-points, spin-polarised): 5.3 min on 32 vCPUs (Intel Xeon).", "r²SCAN+rVV10 single point with independent-particle optics (36 atoms, 54 k-points, 378 bands, k·p interpolation between the k-points, spin-polarised): 12 min on 16 vCPUs (Intel Xeon).", "r²SCAN+rVV10 single point with independent-particle optics (36 atoms, 54 k-points, 1 k-point for the optics, 78 empty bands, spin-polarised): 2.2 min on 16 vCPUs (Intel Xeon).", "Together these used 6.5 vCPU-hours."]}}